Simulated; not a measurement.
{"formula": "Cd2OS", "space_group": "Cm", "property": "orbital make-up of the electronic states", "method": {"name": "r²SCAN, with Löwdin's projections of the states", "program": "our DFT code", "known_error": "In our tests on 61 crystals, our DFT code and VASP agreed within 0.05 eV on a centre and 1 point on a share nine times in ten, but another choice of orbitals often changes a share by 10 to 60% of itself, and typically moves a centre by 0.1 eV, or by 0.3 for an early metal's d and 0.7 for a metal's p."}, "notes": ["Our DFT code projects the states on free atoms' orbitals, made orthogonal by Löwdin's method, and our own script averages over energy, so counts and shares are approximate.", "A shell's centre is the mean energy of the middle 80% of its filled states, over all its element's atoms, and its marks are the means around their 10% and 90% points. Its count includes its share of the bonds, so a formally empty shell has one too.", "What a shell has below the lowest energy that is counted, as in the 2s bands of N, O and F, is left out, so its count can be short.", "In our tests against measurement (in arXiv:1505.05245 and arXiv:2007.11150), r²SCAN put the d states of Zn and Cd 1.6 to 3.2 eV too high.", "Energies are from the valence-band top, and states are counted down to −12 eV, or −17 for Cd 4d. A shell may have gaps between its marks, so its centre is a mean and needn't be a level. Weight in a distant band can pull a mark far out, and the centre too.", "The shares of the highest filled and the lowest empty state are means over any states that are degenerate with them. Those within 0.3 eV can differ, since a flatter band nearby can outweigh that state.", "The remaining notes are on the crystal's structure and ground state.", "The gap of an oxide of Zn, Cd, In or tetravalent Sn in r²SCAN is often half the real one."], "caution": "Some of these results are doubtful; see the notes after them.", "structure": {"cell": {"a": 12.881, "b": 3.899, "c": 6.564, "beta": 102.65}, "sites": [["Cd", "2a", 0, 0, 0], ["Cd", "2a", 0.2127, 0, 0.697], ["Cd", "2a", 0.4479, 0, 0.4121], ["Cd", "2a", 0.7349, 0, 0.1439], ["O", "2a", 0.1714, 0, 0.003], ["O", "2a", 0.9079, 0, 0.2484], ["S", "2a", 0.4148, 0, 0.7768], ["S", "2a", 0.6493, 0, 0.4601]], "relaxed_in": "r²SCAN", "starting_structure": "a calculated one from the Alexandria database"}, "values": {"filled_shells": {"Cd 4d": {"electrons_per_atom": 9.9, "centre_eV": -7.28, "lower_mark_eV": -7.7, "upper_mark_eV": -6.3}, "O 2p": {"electrons_per_atom": 5.3, "centre_eV": -2.27, "lower_mark_eV": -5.6, "upper_mark_eV": -0.9}, "S 3p": {"electrons_per_atom": 5.2, "centre_eV": -1.92, "lower_mark_eV": -4.9, "upper_mark_eV": -0.5}}, "shares_within_0.3_eV_of_the_valence_band_top_percent": {"S 3p": 75, "O 2p": 15, "Cd 4d": 7, "the rest": 2}, "shares_within_0.3_eV_of_the_conduction_band_bottom_percent": {"S 3p": 8, "O 2p": 5, "Cd 4d": 1, "the rest": 85}, "shares_of_the_highest_filled_state_percent": {"S 3p": 74, "O 2p": 17, "Cd 4d": 7, "the rest": 1}, "shares_of_the_lowest_empty_state_percent": {"S 3p": 1, "O 2p": 1, "the rest": 99}}, "ground_state": {"method": "r²SCAN", "program": "our DFT code", "energy_above_hull_meV_per_atom": 82, "magnetic_order": "none"}, "notes_on_the_results": {"notes": ["The rest of the states lies in shells that aren't named, such as most elements' outer s, or in no orbital, as between the atoms. At the conduction-band bottom it is so large that the named shells are a poor description. Most metals' empty p shells aren't projected on, so their neighbours' counts and shares take in part of that weight.", "The remaining notes are on the crystal's structure and ground state.", "Another structure of this formula, one from Alexandria in space group I-42d, lies 10 meV per atom below the crystal."]}, "run_times": {"this_property": ["Our DFT code, r²SCAN single point with density of states (8 atoms, 320 k-points, 2,025-point k-mesh for the density of states): 32 s on 16 vCPUs (AMD EPYC)."]}}